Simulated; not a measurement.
{"formula": "Fr2BaAm2O7", "space_group": "I4/mmm", "property": "altermagnetism and spin splitting", "method": {"name": "r²SCAN", "program": "dft", "known_error": "Its classing of a given order agreed with a second analysis for all 137 antiferromagnets in our tests, so it is as sure as the calculated order and structure."}, "notes": ["The values leave out spin–orbit coupling.", "The remaining notes are on the crystal's structure and ground state.", "Nearly all the compounds of Am and Fr from which the hull is built are copies of like elements' compounds, so a missing competing phase is likelier than usual.", "A partly filled 5f shell has several states in r²SCAN, and a calculation can end in one that is up to 0.1 eV per atom above the lowest, with another gap and another ranking of the magnetic orders. In our tests against measurement, r²SCAN bound trivalent americium too weakly, by about 0.8 eV for each Am atom, and tetravalent by 0.4. So it can make americium divalent where it really isn't.", "The moments on americium are the spins alone, without the orbital moment. In trivalent americium, the usual kind, the orbital moment cancels the spin, so americium may really have no moment.", "r²SCAN puts the filled 5f levels of americium too high and the empty ones too low, so the real gap may be much wider than r²SCAN's, as it was by 1.5 to 2 eV in our tests of three dioxides.", "With spin–orbit coupling a gap in r²SCAN is usually too narrow, so it needn't be nearer the real one than the gap without.", "r²SCAN can choose the wrong magnetic order, or give one to a crystal that really has none."], "structure": {"cell": {"a": 4.365, "c": 24.132}, "sites": [["Fr", "4e", 0, 0, 0.1906], ["Ba", "2a", 0, 0, 0], ["Am", "4e", 0, 0, 0.4116], ["O", "2b", 0, 0, 0.5], ["O", "4e", 0, 0, 0.3303], ["O", "8g", 0, 0.5, 0.0817]], "relaxed_in": "r²SCAN", "starting_structure": "a guess, made by putting other elements into another crystal's structure, with its cell estimated from like compounds, by learned potentials and a fit to DFT's volumes"}, "values": {"is_altermagnet": false, "largest_spin_moment_within_a_sphere_μB": 3.81}, "ground_state": {"method": "r²SCAN", "program": "dft", "energy_above_hull_meV_per_atom": 0, "magnetic_order": "antiferromagnetic"}, "notes_on_the_results": {"notes": ["In the calculated order, spins are opposed in all of the Am–Am pairs at 4.27 Å and in all at 4.37 Å. The real crystal's pattern can be another.", "It isn't an altermagnet, since a translation takes one spin's atoms to the other's, which makes the two spins' bands the same at every k-point. None of the orders that were searched is one."]}}